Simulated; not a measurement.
{"formula": "SrPt2Ga5", "space_group": "Immm", "property": "relaxed structure and formation energy", "method": {"name": "r²SCAN", "program": "our DFT code", "known_error": "On alloys and other crystals with few anions or none in our tests, it missed measured formation enthalpies by 0.05 eV per atom and volumes by 1.5% on average. Its competing phases and elements may have used one too. Put on one zero, their energies agreed within 0.13 meV per atom in nine of ten, but about one magnetic run in fifty ended in another state."}, "notes": ["A learned potential took the relaxation's first steps, and DFT finished it. No distortion of lower symmetry was looked for, except any that an order of spins or orbitals brings, so the crystal may be unstable against one.", "The values with spin–orbit coupling rest on a further run, with no atom moved. All the others leave it out. In our tests on six compounds, our DFT code and VASP differed by 0.01 eV per atom on average in the coupling's effect on the formation energy.", "The hull is built from a list of measured and predicted phases of these elements, in the same method. Most of those were relaxed by a learned potential and then loosely by DFT, which in a few left the potential's cell as it was.", "In our tests the cohesive energies of 22 transition metals missed by 0.4 eV per atom on average, and a compound carries its elements' errors in proportion.", "The states at the Fermi level are averaged over about 0.1 eV.", "A label such as Ga1 counts that element's sites, in the structure's order.", "The formation energy is relative to fcc Sr (ferromagnetic in r²SCAN, unlike the real metal; the moments lower that metal by about 8 meV per Sr atom), fcc Pt and α-Ga.", "Our list of phases has no other structure of this formula, so none was compared."], "values": {"formation_energy_eV_per_atom": -0.688, "energy_above_hull_meV_per_atom": 25, "cohesive_energy_eV_per_atom": 4.11, "band_gap_eV": 0.0, "states_at_fermi_level_per_eV_per_atom": 0.26, "unenhanced_sommerfeld_coefficient_mJ_per_K2_per_mol_of_atoms": 0.6, "density_g_per_cm3": 9.06, "volume_Å3_per_atom": 18.92, "magnetic_order": "none", "formation_energy_with_spin_orbit_eV_per_atom": -0.677, "band_gap_with_spin_orbit_eV": 0.0, "states_at_fermi_level_with_spin_orbit_per_eV_per_atom": 0.27, "dimensions_of_bonding": 3, "is_polar": false, "nearest_neighbours_Å": {"Pt–Ga": 2.4, "Sr–Pt": 3.36}, "neighbours": {"Sr": "4 Pt at 3.36 Å and 14 Ga (8 at 3.39, 2 at 3.63 and 4 at 3.82 Å)", "Pt": "7 Ga (1 at 2.40, 2 at 2.51 and 4 at 2.65 Å) and 2 Sr at 3.36 Å", "Ga1": "2 Pt at 2.40 Å (180° apart), 8 Ga at 2.91 Å and 2 Sr at 3.63 Å", "Ga2": "3 Pt (1 at 2.51 and 2 at 2.65 Å), 6 Ga at 2.81 to 3.02 Å and 3 Sr (2 at 3.39 and 1 at 3.82 Å)"}, "lowest_mixture_of_other_formulas": [{"formula": "SrPtGa3", "space_group": "Cmcm", "share_of_atoms": 0.625, "formation_energy_eV_per_atom": -0.761, "structure_is_by_analogy": true}, {"formula": "PtGa2", "space_group": "Fm-3m", "share_of_atoms": 0.375, "formation_energy_eV_per_atom": -0.63, "structure_is_from": "the Materials Project"}], "energy_above_that_mixture_meV_per_atom": 25}, "structure": {"cell": {"a": 4.124, "b": 7.266, "c": 10.103}, "sites": [["Sr", "2a", 0, 0, 0], ["Pt", "4j", 0.5, 0, 0.2625], ["Ga", "2d", 0.5, 0, 0.5], ["Ga", "8l", 0, 0.1933, 0.3513]], "relaxed_in": "r²SCAN", "before_relaxation": {"source": "a calculated one from the Open Quantum Materials Database", "space_group": "Immm", "cell": {"a": 4.162, "b": 7.342, "c": 10.169}, "sites": [["Sr", "2a", 0, 0, 0], ["Pt", "4j", 0.5, 0, 0.2615], ["Ga", "2d", 0.5, 0, 0.5], ["Ga", "8l", 0, 0.1938, 0.3525]]}}, "notes_on_the_results": {"notes": ["The relaxed crystal is itself among the listed phases, one from OQMD.", "No moments survive from a start with parallel spins."]}, "run_times": {"relaxation_and_ground_state": ["The learned potential PET-MAD, first guess at the structure, which DFT may not use (8 atoms): 10 s on 4 vCPUs (Intel Xeon).", "Our DFT code, r²SCAN single point, 4 runs (8 atoms): from 9 s (72 k-points, spin-polarised) to 15 s (576 k-points) on 4 vCPUs (AMD EPYC), summing to 47 s.", "Our DFT code, r²SCAN relaxation, 2 runs (8 atoms, 5 steps): 9 s (288 k-points) and 16 s (576 k-points) on 16 vCPUs (AMD EPYC).", "Our DFT code, r²SCAN single point with band energies (8 atoms, 288 k-points, bands at 244 k-points): 12 s on 16 vCPUs (AMD EPYC).", "Our DFT code, r²SCAN single point with density of states (8 atoms, 135 k-points, 1,080-point k-mesh for the density of states): 18 s on 4 vCPUs (AMD EPYC).", "Our DFT code, r²SCAN+SOC single point with density of states (8 atoms, 135 k-points, 1,080-point k-mesh for the density of states): 28 s on 16 vCPUs (AMD EPYC).", "Together these used 22 vCPU-minutes."]}}